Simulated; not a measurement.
{"formula": "AgI", "space_group": "P6_3mc", "property": "relaxed structure and ground state", "method": {"name": "PBE+D3", "program": "dft", "in_general": "The crystal is relaxed with density functional theory in a plane-wave PAW code, using PBE+D3, with spin. That is PBE, a GGA functional, with the D3(BJ) correction for dispersion forces. DFT starts from a learned potential's guess (PET-MAD or PET-OMat) where that lies near the starting structure, and from the starting structure too where the guess goes far. A few collinear magnetic orders are tried wherever a moment survives, and the relaxation keeps the starting symmetry unless such an order lowers it. All this is at 0 K, for perfectly ordered crystals, without zero-point energy, spin–orbit coupling or a Hubbard U.", "caveats": ["Spin–orbit coupling, which is left out, may narrow this gap. In our tests on 207 iodides, pooled over methods from PBE and r²SCAN to hybrids and G₀W₀, it took 0.2 eV off the gap in the median, and up to 0.5."]}, "structure": {"cell": {"a": 4.591, "c": 7.531}, "sites": [["Ag", "2b", "1/3", "2/3", 0], ["I", "2b", "1/3", "2/3", 0.3736]], "relaxed_in": "PBE+D3", "starting_structure": "a measured one from the Crystallography Open Database", "before_relaxation": {"space_group": "P6_3mc", "cell": {"a": 4.59, "c": 7.52}, "sites": [["Ag", "2b", "1/3", "2/3", 0], ["I", "2b", "1/3", "2/3", 0.37]]}}, "values": {"volume_Å3_per_atom": 34.37, "density_g_per_cm3": 5.67, "formation_energy_eV_per_atom": -0.149, "band_gap_eV": 1.37, "least_direct_gap_eV": 1.37, "magnetic_order": "none"}, "measured": ["Measured at an unlisted temperature: a = 4.590 Å and c = 7.520 Å (Helmholz, The Journal of Chemical Physics, 1935; COD 1011025). Cells that old were often given in kX units, and so may be 0.2% too short. The relaxed volume is 0.2% larger. In the measured cell, the relaxed fractional coordinates put every atom within 0.02 Å of its measured place."], "notes_on_the_results": {"notes": ["Relaxed AgI: space group P6_3mc, 4 atoms in the primitive cell, 34.37 Å³ per atom, 5.67 g/cm³", "Neighbours: Ag has 4 I (1 at 2.81 and 3 at 2.82 Å) [AgI₄ tetrahedron]. I has 4 Ag (1 at 2.81 and 3 at 2.82 Å).", "Formation energy: −0.149 eV per atom, from fcc Ag (space group Fm-3m) and solid I₂ (space group Cmce).", "Magnetism: no moments survive from a start with parallel spins.", "Band gap (PBE+D3): 1.37 eV, direct, at Γ. Spin–orbit coupling, which is left out, may narrow this gap. In our tests on 207 iodides, pooled over methods from PBE and r²SCAN to hybrids and G₀W₀, it took 0.2 eV off the gap in the median, and up to 0.5."]}, "run_times": {"this_calculation": ["The learned potential PET-MAD, first guess at the structure, which DFT may not use (4 atoms): 11 s on 4 vCPUs (AMD EPYC).", "PBE+D3 single point, 2 runs (4 atoms): 3 s (75 k-points, spin-polarised) and 6 s (320 k-points) on 4 vCPUs.", "PBE+D3 relaxation (4 atoms, 75 k-points, 9 steps): 8 s on 4 vCPUs (AMD EPYC).", "PBE+D3 single point with band energies, 2 runs (4 atoms, 75 k-points): 2 s (bands at 3 k-points) and 4 s (bands at 60 k-points) on 4 vCPUs (AMD EPYC).", "s-dftd3, D3 dispersion energies at several volumes (4 atoms): 2 s on 4 vCPUs (Intel Xeon).", "Together these used 2.4 vCPU-minutes."]}}